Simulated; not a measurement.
{"formula": "NaAuUS3", "space_group": "Cmcm", "property": "refractive index and optical absorption", "method": {"name": "r²SCAN by independent particles, moved to HSE06's gap, without excitons, local fields, phonons or spin–orbit coupling", "program": "dft", "known_error": "We have no test on magnets, and in our tests on 54 other crystals with direct gaps over 1.2 eV, it missed the refractive index measured below the gap by 3% on average."}, "notes": ["Spin–orbit coupling, which is left out, splits a partly filled f shell, and may change the gap and this spectrum markedly.", "The onsets share the error of HSE06's gap. We have no test on such magnets, and in our tests on four magnetic dioxides of actinides HSE06 missed the measured gap by 0.3 eV on average.", "The remaining notes are on the crystal's structure and ground state.", "A partly filled 5f shell has several states in r²SCAN, and a calculation can end in one that is up to 0.1 eV per atom above the lowest, with another gap and another ranking of the magnetic orders.", "The ground state's moments on uranium are the spins alone, without the orbital moments that spin–orbit coupling brings. The real moments on uranium, and their order, may be quite different, or they may vanish.", "r²SCAN puts the filled 5f levels of uranium too high and the empty ones too low, so the real gap may be much wider than r²SCAN's.", "With spin–orbit coupling a gap in r²SCAN is usually too narrow, so it needn't be nearer the real one than the gap without.", "r²SCAN can choose the wrong magnetic order, or give one to a crystal that really has none."], "caution": "Some of these results are doubtful; see the notes after them.", "structure": {"cell": {"a": 4.151, "b": 13.533, "c": 10.292}, "sites": [["Na", "4c", 0, 0.292, 0.25], ["Au", "4c", 0, 0.6108, 0.25], ["U", "4a", 0, 0, 0], ["S", "4c", 0, 0.9403, 0.25], ["S", "8f", 0, 0.3679, 0.5271]], "relaxed_in": "r²SCAN", "starting_structure": "a calculated one from the Alexandria database"}, "values": {"refractive_index_at_long_wavelengths": 2.38, "electronic_permittivity": 5.64, "refractive_index_at_589_nm": 2.52, "refractive_index_at_589_nm_by_polarisation": {"along a": 2.5, "along b": 2.28, "along c": 2.77}, "birefringence_at_long_wavelengths": 0.372, "birefringence_at_589_nm": 0.485, "abbe_number": null, "onset_of_direct_absorption_at_1_per_μm_eV": 2.53, "onset_above_band_gap_eV": 0.12, "onset_of_direct_absorption_at_10_per_μm_eV": 2.69, "direct_absorption_at_589_nm_per_μm": 0, "efficiency_of_an_ideal_solar_cell_0.5_μm_thick_by_direct_absorption_percent": 11.1}, "ground_state": {"method": "r²SCAN", "program": "dft", "energy_above_hull_meV_per_atom": 52, "magnetic_order": "antiferromagnetic"}, "notes_on_the_results": {"notes": ["Every transition is moved up by 1.69 eV, which makes the least direct gap 2.46 eV, as in HSE06. The band gap in HSE06 is 2.42 eV, and without phonons nothing is absorbed between the two.", "The transition across r²SCAN's least direct gap is forbidden or nearly so: its Kane energy 2|p|²/m is under 0.01 eV. No transition at that point up to 3.0 eV higher has a mean Kane energy of 1 eV.", "Some polarisation reaches 1 per μm at 2.51 eV, and at 2.96 eV all of them do, a spread of 0.45 eV. By axis, it is first reached at 2.56 eV along a, 2.91 eV along b and 2.51 eV along c.", "Up to 9 eV, the mean ε₂, smoothed by 0.1 eV, has peaks of 1.2 at 2.7 eV, 5.3 at 4.9 eV and 7.2 at 8.3 eV.", "The mean index rises by 0.2448 from 656 to 486 nm, for an Abbe number of 6.2, which doesn't count, since the crystal absorbs at or near those wavelengths.", "Sunlight (AM1.5G) offers 7.3 mA/cm² above the band gap of 2.42 eV, of which a film 500 nm thick on a mirror, with no reflection at its front, absorbs 5.7. With only the radiative loss of a perfect absorber with that gap, a film's efficiency would be 11.1%. That is as uncertain as the absorption near the edge.", "The shift exceeds the gap that it corrects, so the strength of the absorption near the edge is uncertain. Where that absorption is strong, the index is uncertain too, even at long wavelengths. In a magnet one shift for all transitions is crude, and those within an ion's own shell, which colour many such crystals, are missing. Its magnetic order, with its orbitals, has less symmetry than the given structure, and so adds to any difference between polarisations. Domains, or warmth, would average that part out. With uranium, spin–orbit coupling could lower the edge by anything from almost nothing to about 1.2 eV, and no value from this spectrum is corrected for that. If p, d or f levels of Au and uranium form a band edge, spin–orbit coupling mixes them, which can brighten a weak or forbidden transition, though not one that parity forbids, and can shrink the spread between polarisations. r²SCAN misplaces the f levels of uranium, so the transitions from or to them are unreliable.", "The order of its spins splits polarisations that the given structure makes alike, so the spread of the onsets is unsure, and the birefringence may owe something to that order.", "The remaining notes are on the crystal's structure and ground state.", "In its magnetic order, a distortion strains the crystal by up to 0.5% and shifts atoms by up to 0.02 Å, which is averaged out in the structure that is given."]}, "run_times": {"this_property": ["HSE06 single point with band energies, 2 runs (24 atoms, 12 k-points, bands at 6 k-points, spin-polarised): 14 to 24 min each on 16 vCPUs.", "PBEsol+U single point, 2 runs (24 atoms, 6 k-points, spin-polarised): 42 s to 3.3 min each on 4 vCPUs (Intel Xeon).", "PBEsol+U search for the lowest filling of the orbitals (24 atoms, 6 k-points, spin-polarised, light settings): 12 min on 4 vCPUs (Intel Xeon).", "r²SCAN single point with independent-particle optics, with its SCF unconverged, 3 runs (24 atoms, 160 k-points, spin-polarised): from 5.9 min to 16 min (both of those: 154 empty bands) on 16 vCPUs (Intel Xeon), summing to 29 min.", "r²SCAN single point with independent-particle optics, 2 runs (24 atoms, 160 k-points, spin-polarised): 21 min (1 k-point for the optics, 84 empty bands) and 57 min (154 empty bands, k·p interpolation between the k-points) on 32 vCPUs (Intel Xeon).", "Together these used 60 vCPU-hours."]}}